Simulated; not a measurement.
{"formula": "NbO(AsO4)", "space_group": "Pnma", "property": "elastic stiffness", "method": {"name": "r²SCAN, from the stresses under strains of about 1% with the atoms relaxed, at 0 K", "program": "dft", "known_error": "In our tests of r²SCAN on semiconductors and insulators without moments, the bulk modulus was typically 6% from the measured one (167 crystals), and the shear modulus 4%, mostly too high (57)."}, "notes": ["The constants are the independent ones, in Voigt's notation, with x along a and y in the plane of a and b.", "The first three moduli are a polycrystal's, as Hill's means of Reuss's and Voigt's bounds, and they give the sound speeds and the Debye temperature. The hydrostatic bulk modulus is a single crystal's, in the limit of zero pressure. The minimum conductivity is Cahill's estimate of what vibrations alone would carry in the same solid fully disordered, at high temperature, and isn't the crystal's.", "An elastically stable crystal can still have unstable vibrations.", "The remaining notes are on the crystal's structure and ground state.", "The gap in r²SCAN is typically 20 to 30% too narrow, by our tests."], "structure": {"cell": {"a": 11.674, "b": 5.515, "c": 6.878}, "sites": [["Nb", "4c", 0.059, 0.25, 0.1605], ["As", "4c", 0.3462, 0.25, 0.9725], ["O", "4a", 0, 0, 0], ["O", "4c", 0.2049, 0.25, 0.0178], ["O", "4c", 0.4137, 0.25, 0.1874], ["O", "8d", 0.1223, 0.0003, 0.3482]], "relaxed_in": "r²SCAN", "starting_structure": "a calculated one from the Alexandria database"}, "values": {"bulk_modulus_GPa": 117, "shear_modulus_GPa": 40.8, "young_modulus_GPa": 110, "poisson_ratio": 0.34, "elastically_stable": true, "elastic_constants_GPa": {"C11": 214, "C12": 75.3, "C13": 83.2, "C22": 201, "C23": 82.5, "C33": 159, "C44": 64.7, "C55": 26.6, "C66": 22.0}, "density_g_per_cm3": 3.72, "hydrostatic_bulk_modulus_GPa": 116, "bulk_modulus_bounds_GPa": [116, 117], "shear_modulus_bounds_GPa": [36.7, 44.8], "universal_anisotropy_index": 1.1, "bulk_over_shear_modulus": 2.86, "young_moduli_along_x_y_z_GPa": [164, 152, 110], "linear_compressibilities_along_x_y_z_per_TPa": [2.31, 2.56, 3.76], "longitudinal_sound_speed_km_per_s": 6.78, "transverse_sound_speed_km_per_s": 3.31, "mean_sound_speed_km_per_s": 3.72, "debye_temperature_K": 441, "minimum_lattice_thermal_conductivity_W_per_m_K": 1.2}, "ground_state": {"method": "r²SCAN", "program": "dft", "energy_above_hull_meV_per_atom": 10, "magnetic_order": "none"}, "notes_on_the_results": {"notes": ["The remaining notes are on the crystal's structure and ground state.", "The crystal lies 10 meV per atom above another structure of this formula, one from OQMD in space group P4/n."]}, "run_times": {"this_property": ["r²SCAN relaxation in a fixed cell for the elastic constants, 7 runs (28 atoms, 48 k-points): from 22 s (5 steps) to 36 s (7 steps) on 16 vCPUs, summing to 3.2 min."]}}